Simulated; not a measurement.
{"material": "amorphous Zr₄₈Al₃₂Hf₂₀ oxide", "family": "amorphous high-κ oxides", "design": {"base": "Zr", "second": "Hf", "second_percent": 20, "third": "Al", "third_percent": 32, "fourth": null, "fourth_percent": 0, "nitrogen": 0}, "nominal_atomic_percent": {"Al": 11.27, "Hf": 7.04, "O": 64.79, "Zr": 16.9}, "method": "One cell of this glass, which learned potentials quenched from the melt and DFT then relaxed. One cell's values scatter about the glass's. Springs kept the hot anions from pairing. So fast a quench leaves more disorder than a real glass has, and the composition may really crystallise or unmix. VASP then calculated the cells in r²SCAN+rVV10 at one k-point, without spin. A cell counts as relaxed if no force is over 0.15 eV/Å. A learned potential proposes how the ions follow a strain or a field, and directions in which it slides are pinned. That can leave one cell's modulus a fifth too high. The moduli are Voigt's averages, an upper bound. Neighbours are counted within 1.32 times the cation's usual distance to its three nearest anions, and their means are over the cations. The mean bond length averages each kind of bond's median. The formation energy is from the elements' crystals and molecules, whose runs had their own cutoff and k-meshes, with no correction. The electrons' responses are plain r²SCAN's. The spectrum is of independent electrons on a finer mesh, with the empty bands raised by HSE06's shift. Tauc's line is fitted where α is 30,000 to 200,000 per cm, and no gap is given where it ends well below the cells' lowest transitions. The index is at 633 nm, from ε∞ in a finite field, with that spectrum's dispersion.", "check_against_measurements": {"summary": "Against measurements on dense films and bulk glasses of oxides and oxynitrides, this method's mean error, and its root-mean-square error in a change, were: density 1% low and 5% (45 cases); Young's modulus 18% low and 21% (29 cases); index 1% high and 3% (34 cases); dielectric constant κ 3% low and 37% (76 cases); Tauc gap 13% low and 23% (31 cases, and 1 with no value). Over amorphous materials of all sorts, they were 1% high and 2% for 50 bond lengths, and 1% high and 13% for 53 coordination numbers. No formation energy or thermal conductivity was compared.", "properties": {"density": {"bar": "met", "least_change_taken_as_resolved": "12%"}, "Young's modulus": {"bar": "missed, with an error in a change of 21% (23% among films), against a bar of 11% and 64% for predicting no change", "least_change_taken_as_resolved": "26%"}, "refractive index": {"bar": "missed, with an error in a change of 4.1% among films, against a bar of 3.5% and 19% for predicting no change", "least_change_taken_as_resolved": "7%"}, "dielectric constant κ": {"bar": "missed, with an error in a change of 37% (45% among films), against a bar of 15% and 90% for predicting no change", "least_change_taken_as_resolved": "57%"}, "Tauc gap": {"bar": "missed, with an error in a change of 23%, against a bar of 9% and 39% for predicting no change", "least_change_taken_as_resolved": "26%"}, "mean bond length": {"bar": "missed, with an error in a change of 2.7% among films, against a bar of 2% and 22% for predicting no change", "least_change_taken_as_resolved": "4%"}, "mean coordination number": {"bar": "missed, with an error in a change of 13% (15% among films), against a bar of 10% and 69% for predicting no change", "least_change_taken_as_resolved": "17%"}}}, "known_limit": "In the comparison with measurements, five of nine films with much La or Zr had a calculated κ of 1.6 to 1.8 times the measured one, though two of LaLuO₃ had a third too little. So a rise in κ that comes from adding either may not be real.", "atoms_in_the_cell": {"Al": 10, "Hf": 7, "O": 63, "Zr": 17}, "density_g_per_cm3": 5.72, "youngs_modulus_gpa": 146.033, "mean_coordination": 5.824, "mean_bond_length_angstrom": 2.043, "formation_energy_ev_per_atom": -3.553, "static_dielectric_constant": 18.034, "refractive_index": 2.032, "tauc_gap_ev": 5.357, "bulk_modulus_gpa": 137.394, "shear_modulus_gpa": 55.196, "electronic_dielectric_constant": 4.008, "hse06_gap_between_levels_at_gamma_ev": 4.984, "failures": [], "structure_from_the_learned_potential": {"cubic_cell_side_angstrom": 10.578, "positions_angstrom": {"Al": [[3.086, 8.665, 3.371], [9.825, 0.047, 8.533], [2.734, 6.19, 5.559], [9.475, 4.597, 4.941], [1.76, 10.311, 6.615], [1.394, 1.854, 0.527], [9.686, 2.597, 2.735], [1.039, 0.553, 3.619], [9.908, 1.673, 5.739], [8.685, 8.558, 10.547]], "Hf": [[5.441, 9.276, 1.164], [2.037, 2.975, 5.44], [6.97, 5.793, 10.503], [9.907, 5.929, 2.193], [2.679, 6.902, 0.522], [4.372, 2.138, 7.423], [6.657, 10.559, 9.041]], "O": [[8.779, 5.061, 0.764], [6.503, 7.185, 1.232], [9.498, 7.394, 6.77], [2.539, 5.302, 9.753], [8.634, 3.923, 3.537], [1.121, 8.768, 5.997], [2.102, 2.266, 3.495], [2.408, 3.216, 7.409], [6.283, 1.733, 3.615], [9.856, 7.862, 1.123], [0.551, 0.994, 1.84], [0.327, 2.811, 10.071], [9.797, 9.953, 10.201], [4.62, 0.283, 1.926], [7.942, 1.69, 9.33], [5.148, 5.688, 9.609], [3.715, 5.521, 1.573], [4.336, 2.73, 9.295], [2.394, 8.581, 1.722], [0.271, 3.869, 2.333], [8.112, 1.909, 5.648], [4.305, 6.14, 6.452], [8.689, 7.162, 3.313], [2.457, 7.392, 4.36], [8.406, 2.388, 1.535], [1.592, 5.929, 6.922], [9.783, 4.005, 8.159], [6.78, 6.547, 7.501], [3.209, 0.334, 7.505], [0.358, 9.404, 3.266], [10.484, 5.915, 4.333], [1.531, 8.266, 9.945], [8.873, 9.364, 5.163], [6.515, 7.373, 5.225], [7.025, 9.476, 2.785], [4.736, 8.249, 2.867], [5.818, 3.623, 6.813], [1.067, 0.964, 5.554], [7.596, 4.367, 9.037], [3.868, 2.068, 5.438], [2.571, 3.079, 0.887], [4.873, 10.524, 9.965], [3.033, 8.149, 7.869], [6.277, 4.047, 0.814], [8.19, 7.161, 9.566], [1.265, 6.076, 1.767], [8.215, 4.784, 6.181], [4.224, 8.114, 10.28], [0.071, 6.229, 8.949], [5.854, 8.908, 8.013], [0.007, 3.349, 5.505], [6.163, 1.263, 7.563], [2.752, 10.364, 3.849], [9.804, 1.261, 3.929], [8.334, 9.742, 8.092], [6.461, 10.044, 5.577], [9.745, 1.425, 7.474], [4.488, 3.245, 2.523], [6.254, 5.207, 3.785], [1.943, 0.305, 10.484], [7.206, 9.526, 0.137], [0.836, 9.935, 8.1], [2.661, 4.675, 4.59]], "Zr": [[6.693, 7.473, 3.252], [3.091, 9.775, 9.297], [7.672, 2.705, 7.421], [0.971, 7.719, 7.904], [2.304, 4.32, 2.533], [8.916, 3.189, 10.303], [4.159, 1.432, 3.421], [6.144, 5.384, 5.832], [1.177, 4.445, 8.526], [6.654, 3.492, 2.72], [0.649, 9.472, 1.107], [7.464, 8.593, 6.585], [10.348, 8.031, 4.68], [4.284, 4.011, 0.161], [7.594, 0.216, 4.247], [4.828, 7.178, 8.234], [8.834, 5.848, 8.004]]}}, "structure_relaxed_by_dft": {"cubic_cell_side_angstrom": 10.579, "positions_angstrom": {"Al": [[3.09, 8.665, 3.373], [9.833, 0.034, 8.532], [2.738, 6.181, 5.565], [9.477, 4.586, 4.935], [1.774, 10.303, 6.61], [1.394, 1.867, 0.53], [9.718, 2.567, 2.708], [1.041, 0.556, 3.63], [9.908, 1.671, 5.744], [8.684, 8.555, 10.546]], "Hf": [[5.445, 9.272, 1.153], [2.032, 2.958, 5.445], [6.971, 5.793, 10.509], [9.908, 5.922, 2.194], [2.671, 6.904, 0.527], [4.38, 2.15, 7.411], [6.653, 10.566, 9.046]], "O": [[8.766, 5.058, 0.781], [6.511, 7.206, 1.217], [9.492, 7.393, 6.758], [2.542, 5.305, 9.751], [8.65, 3.91, 3.527], [1.118, 8.767, 6.0], [2.097, 2.26, 3.496], [2.414, 3.23, 7.406], [6.283, 1.733, 3.614], [9.856, 7.858, 1.121], [0.521, 1.032, 1.845], [0.344, 2.829, 10.062], [9.8, 9.949, 10.201], [4.619, 0.274, 1.935], [7.933, 1.698, 9.334], [5.153, 5.691, 9.609], [3.721, 5.529, 1.567], [4.332, 2.734, 9.29], [2.388, 8.583, 1.728], [0.278, 3.872, 2.326], [8.109, 1.904, 5.648], [4.306, 6.135, 6.454], [8.688, 7.166, 3.305], [2.479, 7.388, 4.366], [8.417, 2.386, 1.52], [1.591, 5.937, 6.92], [9.764, 3.99, 8.157], [6.779, 6.55, 7.501], [3.216, 0.336, 7.506], [0.353, 9.415, 3.267], [10.477, 5.913, 4.332], [1.528, 8.261, 9.946], [8.878, 9.378, 5.174], [6.51, 7.378, 5.222], [7.019, 9.476, 2.792], [4.734, 8.244, 2.854], [5.819, 3.624, 6.81], [1.068, 0.96, 5.561], [7.594, 4.379, 9.044], [3.87, 2.066, 5.434], [2.574, 3.083, 0.899], [4.874, 10.525, 9.974], [3.03, 8.156, 7.868], [6.278, 4.049, 0.81], [8.191, 7.158, 9.564], [1.271, 6.077, 1.771], [8.216, 4.786, 6.173], [4.217, 8.114, 10.278], [0.065, 6.214, 8.941], [5.855, 8.908, 8.021], [0.006, 3.346, 5.517], [6.163, 1.265, 7.567], [2.752, 10.362, 3.862], [9.81, 1.261, 3.938], [8.333, 9.741, 8.102], [6.455, 10.047, 5.582], [9.735, 1.411, 7.475], [4.493, 3.258, 2.532], [6.274, 5.211, 3.782], [1.936, 0.312, 10.502], [7.216, 9.53, 0.138], [0.852, 9.939, 8.104], [2.65, 4.666, 4.603]], "Zr": [[6.687, 7.462, 3.247], [3.083, 9.786, 9.299], [7.673, 2.71, 7.415], [0.977, 7.717, 7.904], [2.314, 4.332, 2.544], [8.918, 3.198, 10.29], [4.157, 1.436, 3.418], [6.15, 5.392, 5.83], [1.171, 4.432, 8.538], [6.672, 3.486, 2.715], [0.641, 9.477, 1.118], [7.459, 8.597, 6.588], [10.333, 8.028, 4.689], [4.284, 4.015, 0.158], [7.596, 0.217, 4.247], [4.821, 7.18, 8.24], [8.829, 5.849, 7.995]]}}, "run_times": ["melt and quench on the learned potential PET-MAD-S 1.6 (with VASP's single points, to correct its pressure), 6 runs (97 to 102 atoms): 3,259 to 6,197 s each on 4 vCPUs (AMD EPYC, Intel Xeon).", "r²SCAN+rVV10 relaxation in VASP, 6 runs (97 to 102 atoms): 279 to 455 s each on 16 vCPUs (AMD EPYC).", "r²SCAN response to a field in VASP, 4 runs (97 to 102 atoms): 708 to 1,761 s each on 16 vCPUs (AMD EPYC, Intel Xeon).", "r²SCAN+rVV10 force constants in VASP, 4 runs (97 to 102 atoms): 437 to 647 s each on 16 vCPUs (AMD EPYC, Intel Xeon).", "r²SCAN+rVV10 elastic constants in VASP, 6 runs (97 to 102 atoms): 722 to 1,488 s each on 16 vCPUs (AMD EPYC, Intel Xeon).", "HSE06 levels in VASP, 4 runs (97 to 102 atoms): 167 to 278 s each on 16 vCPUs (AMD EPYC, Intel Xeon).", "r²SCAN optical spectrum in VASP, 4 runs (97 to 102 atoms): 514 to 1,054 s each on 16 vCPUs (AMD EPYC, Intel Xeon)."]}